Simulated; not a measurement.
{"formula": "Ni2HfAl", "space_group": "Fm-3m", "property": "surface energy and work function", "of": {"face": "(1 0 0)", "terminations": ["2 Ni, with HfAl at 1.51 Å beneath it as cut", "HfAl, with 2 Ni at 1.51 Å beneath it as cut"]}, "method": {"name": "r²SCAN on a slab", "program": "dft", "known_error": "In our r²SCAN tests, work functions were 0.2 eV too low on average and up to 0.7 (37 faces of 16 crystals), and five elements' mean surface energies within 21% of measurement; compounds' are untested."}, "notes": ["The slab has no spin, so any moment that Ni would take up at the face is left out.", "The surface stress is rough: in our test on one face of a metal, it went from 0.8 to 1.9 N/m with the mesh and the thickness.", "The cut breaks 21.9 Ni–Al (2.62 Å), 21.9 Ni–Hf (2.62 Å), 11.0 Hf–Al (3.02 Å) and 11.0 Ni–Ni (3.02 Å) bonds per nm², for the two new faces together.", "The slab's two sides differ, so its energy and stress are their means, and any pair of numbers is in the order of the terminations.", "The slab is bare and stoichiometric. A learned potential (PET-OMat) chose its cut and starting positions, from which r²SCAN relaxed it, with its middle held. A reconstruction may have been missed, and no other thickness was tried.", "The values leave out spin–orbit coupling.", "The remaining notes are on the crystal's structure and ground state.", "A real form can lie above another if it is made at high pressure or temperature. DFT can also misrank two forms, as r²SCAN puts rutile above anatase, and hcp Co above bcc."], "values": {"mean_surface_energy_J_per_m2": 2.46, "work_function_eV": [4.51, 3.96], "mean_tensile_surface_stress_averaged_over_directions_N_per_m": 3.0, "outer_atoms_move_out_from_slab_middle_A": [{"Ni": -0.15}, {"Hf": 0.02, "Al": -0.08}]}, "structure": {"cell": {"a": 6.042}, "sites": [["Ni", "8c", 0.25, 0.25, 0.25], ["Hf", "4a", 0, 0, 0], ["Al", "4b", 0.5, 0.5, 0.5]], "relaxed_in": "r²SCAN", "starting_structure": "a calculated one from the Materials Project", "slab": {"atoms": 20, "thickness_A": 15.1, "surface_cell": {"a": 4.27, "b": 4.27, "gamma": 90.0}}}, "ground_state": {"method": "r²SCAN", "program": "dft", "energy_above_hull_meV_per_atom": 17, "magnetic_order": "none"}, "notes_on_the_results": {"notes": ["Another cut of this face gives 2.51 J/m².", "The remaining notes are on the crystal's structure and ground state.", "The crystal lies 17 meV per atom above another structure of this formula, one from Alexandria in space group P6_3/mmc."]}, "run_times": {"this_property": ["The learned potential PET-OMat, first guess at the structure, which DFT may not use (4 atoms): 11 s on 4 vCPUs (AMD EPYC).", "The learned potential PET-OMat, screening and relaxations of candidate slabs, 3 runs (at most 112 atoms): from 25 s (1 face) to 96 s (8 faces) on 16 vCPUs, summing to 2.6 min.", "r²SCAN relaxation in a fixed cell, 5 runs (cell with vacuum): from 17 s (16 atoms, 81 k-points, 5 steps) to 63 s (32 atoms, 45 k-points, 5 steps) on 16 vCPUs (AMD EPYC), summing to 3.2 min.", "r²SCAN single point, 5 runs: from 31 s (20 atoms, 169 k-points, cell with vacuum) to 63 s (40 atoms, 81 k-points, cell with vacuum) on 16 vCPUs (AMD EPYC), summing to 3.6 min.", "r²SCAN single point, 5 runs: from 26 s (4 atoms, 3,211 k-points) to 49 s (16 atoms, 169 k-points, cell with vacuum) on 4 vCPUs (AMD EPYC), summing to 3.3 min.", "Together these used 2.7 vCPU-hours.", "These runs were for 5 cuts of its faces together."]}}